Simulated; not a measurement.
{"formula": "TlBa2BiO6", "space_group": "C2/m", "property": "orbital make-up of the electronic states", "method": {"name": "r²SCAN, with Löwdin's projections of the states", "program": "our DFT code", "known_error": "In our tests on 61 crystals, our DFT code and VASP agreed within 0.05 eV on a centre and 1 point on a share nine times in ten, but another choice of orbitals often changes a share by 10 to 60% of itself, and typically moves a centre by 0.1 eV, or by 0.3 for an early metal's d and 0.7 for a metal's p."}, "notes": ["Our DFT code projects the states on free atoms' orbitals, made orthogonal by Löwdin's method, and our own script averages over energy, so counts and shares are approximate.", "A shell's centre is the mean energy of the middle 80% of its filled states, over all its element's atoms, and its marks are the means around their 10% and 90% points. Its count includes its share of the bonds, so a formally empty shell has one too.", "What a shell has below the lowest energy that is counted, as in the 2s bands of N, O and F, is left out, so its count can be short.", "The shares of the highest filled and the lowest empty state are means over any states that are degenerate with them. Those within 0.3 eV can differ, since a flatter band nearby can outweigh that state.", "The rest of the states lies in shells that aren't named, such as most elements' outer s, or in no orbital, as between the atoms. Most metals' empty p shells aren't projected on, so their neighbours' counts and shares take in part of that weight.", "The empty d shell of Ba is projected on for the shares, and not for the counts.", "The d shell of Ba is wide enough to take in part of the neighbours' states, so its weight in the filled states can be too high.", "These states are calculated without spin–orbit coupling, which would split Ba 5p, Bi 6p and Tl 6p."], "caution": "The crystal's structure or ground state is in some doubt; see the notes after the results.", "values": {"filled_shells": {"Tl 6s": {"electrons_per_atom": 0.8, "centre_eV": -5.45, "lower_mark_eV": -9.8, "upper_mark_eV": -2.4}, "Tl 6p": {"electrons_per_atom": 0.7, "centre_eV": -2.97, "lower_mark_eV": -7.7, "upper_mark_eV": -1.3}, "Ba 5p": {"electrons_per_atom": 5.9, "centre_eV": -10.46, "lower_mark_eV": -10.7, "upper_mark_eV": -9.6}, "Bi 6s": {"electrons_per_atom": 1.0, "centre_eV": -8.54, "lower_mark_eV": -10.3, "upper_mark_eV": -6.1}, "Bi 6p": {"electrons_per_atom": 1.2, "centre_eV": -3.68, "lower_mark_eV": -6.7, "upper_mark_eV": -1.9}, "O 2p": {"electrons_per_atom": 5.1, "centre_eV": -1.51, "lower_mark_eV": -4.9, "upper_mark_eV": -0.5}}, "shares_within_0.3_eV_of_the_valence_band_top_percent": {"O 2p": 93, "Ba 5d": 1, "the rest": 6}, "shares_within_0.3_eV_of_the_conduction_band_bottom_percent": {"O 2p": 64, "Tl 6s": 12, "Bi 6s": 10, "Ba 5d": 3, "the rest": 10}, "shares_of_the_highest_filled_state_percent": {"O 2p": 92, "the rest": 8}, "shares_of_the_lowest_empty_state_percent": {"O 2p": 70, "Tl 6s": 9, "Bi 6s": 8, "Ba 5d": 3, "the rest": 11}}, "structure": {"cell": {"a": 10.481, "b": 6.056, "c": 6.142, "beta": 125.51}, "sites": [["Tl", "2a", 0, 0, 0], ["Ba", "4i", 0.2495, 0, 0.7449], ["Bi", "2d", 0, 0.5, 0.5], ["O", "4i", 0.2573, 0, 0.1905], ["O", "8j", 0.037, 0.2568, 0.2971]], "relaxed_in": "r²SCAN", "starting_structure": "a calculated one, made by putting other elements into a structure from the Materials Project or the Crystallography Open Database and relaxing it with the learned potential PET-OMat"}, "ground_state": {"method": "r²SCAN", "program": "our DFT code", "energy_above_hull_meV_per_atom": 0, "magnetic_order": "none"}, "notes_on_the_results": {"notes": ["Energies are from the valence-band top, and states are counted down to −12 eV, or −17 for Tl 6s, Ba 5p and Bi 6s. A shell may have gaps between its marks, so its centre is a mean and needn't be a level. Weight in a distant band can pull a mark far out, and the centre too.", "The highest energy at which Ba 5p holds most of the states is −10.28 eV, with no empty range between that and the next filled states.", "The remaining notes are on the crystal's structure and ground state.", "In r²SCAN, a gap as narrow as this crystal's is often half the real one, or less."]}, "run_times": {"this_property": ["Our DFT code, r²SCAN single point with density of states, 2 runs (10 atoms, 7×7×7 k-mesh, 13×13×13 k-mesh for the density of states): 20 to 51 s each on 16 vCPUs.", "Of these, the runs added for the analysis of the shells (methods run: r²SCAN) used 5.3 vCPU-minutes.", "Of these, the runs added for the analysis of the band edges (methods run: r²SCAN) used 14 vCPU-minutes.", "A calculation may also rest on runs that weren't added for it."]}}